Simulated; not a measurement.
{"formula": "AuSn", "space_group": "P6_3/mmc", "property": "dilute substitutional solute", "of": {"solute": "Sr"}, "method": {"name": "r²SCAN supercell, relaxed in a fixed cell and corrected for its strain", "program": "dft", "known_error": "In pure non-magnetic metals, plain r²SCAN missed 22 measured heats of solution by 0.13 eV on average and up to 0.5, 32 changes of volume by 0.6 Å³ and up to 3.8, with transition metals' the worst, and 18 bindings with a vacancy by 0.07 eV and up to 0.2, and all three heats at saturation were 0.3 to 0.7 eV too high; no compound was checked."}, "notes": ["One atom of Sr took the place of one of Sn or Au in a supercell of 48 atoms that repeats every 10.4 Å, and the atoms were relaxed in the fixed cell. Each of two unlike sites was calculated.", "No site between the atoms was calculated. Each relaxation kept its starting symmetry, so a lower form with less would have been missed. Zero-point motion and the entropy of vibrations are left out.", "The values leave out spin–orbit coupling."], "structure": {"cell": {"a": 4.355, "c": 5.602}, "sites": [["Au", "2a", 0, 0, 0], ["Sn", "2c", "1/3", "2/3", 0.25]], "relaxed_in": "r²SCAN", "starting_structure": "a measured one from the Crystallography Open Database"}, "values": {"replaces": "Sn", "heat_of_solution_from_its_element_eV": -1.56, "chemical_potential_of_the_replaced_atom_for_that_heat_from_its_element_eV": -0.26, "heat_of_solution_at_saturation_eV": 0.99, "change_of_volume_Å3_per_solute_atom": 10.4}, "ground_state": {"method": "r²SCAN", "program": "dft", "energy_above_hull_meV_per_atom": 0, "magnetic_order": "none"}, "notes_on_the_results": {"notes": ["Its heat of solution on Sn is −1.56 eV, counted from fcc Sr (space group Fm-3m, ferromagnetic in r²SCAN, unlike the real metal; the moments lower it by about 8 meV per atom), so dissolving it gives off heat. That is for the growth of the host that favours the solute most, with a chemical potential, counted from the element at 0 K, of −0.26 eV for Sn, in equilibrium with elemental Au. It would be −0.08 eV on Au, in the growth that favours each. At saturation the heat on Sn is 0.99 eV, with chemical potentials, counted from the elements at 0 K, of −2.46 eV for Sr and −0.17 eV for Sn, in equilibrium with solid SrAu₃Sn₂ (structure by analogy). The higher that is, the less dissolves.", "Relaxing moves the nearest atoms: 6 Au by 0.16 Å outwards on average. By the cell's stress and the host's bulk modulus, each atom of Sr would swell the crystal by 10.4 Å³, or 45% of a mean atom's volume. For the fixed cell's strain, 0.02 eV has been taken off its energy there. No moment was put on the solute."]}, "run_times": {"this_property": ["Choice of a supercell: 3 s on 16 vCPUs (Intel Xeon).", "r²SCAN single point, 3 runs (4 atoms, 1,536 k-points): 12 to 15 s each on 4 vCPUs (AMD EPYC), summing to 41 s.", "r²SCAN single point, 2 runs (48 atoms, 128 k-points): 74 s to 1.9 min each on 16 vCPUs (AMD EPYC).", "r²SCAN relaxation in a fixed cell, 4 runs (48 atoms, 3×3×3 k-mesh): from 31 s (5 steps) to 85 s (4 steps) on 16 vCPUs (AMD EPYC), summing to 3.4 min.", "Together these used 1.8 vCPU-hours.", "Its runs, timed or not, include those on the perfect crystal, but not any shared ones behind its elements' energies and its competing phases."]}}